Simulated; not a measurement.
{"formula": "CdSnTeO6", "space_group": "P321", "property": "relaxed structure and formation energy", "method": {"name": "r²SCAN", "program": "our DFT code", "known_error": "On oxides and halides in our tests, it missed measured formation enthalpies by 0.07 eV per atom and volumes by 1% on average. Its competing phases and elements may have used any of our builds. Put on one zero, their energies agreed within 0.13 meV per atom in nine of ten, but about one magnetic run in fifty ended in another state."}, "notes": ["A learned potential took the relaxation's first steps, and DFT finished it. No distortion of lower symmetry was looked for, except any that an order of spins or orbitals brings, so the crystal may be unstable against one.", "The values with spin–orbit coupling rest on a further run, with no atom moved. All the others leave it out. In our tests on six compounds, our DFT code and VASP differed by 0.01 eV per atom on average in the coupling's effect on the formation energy.", "The hull is built from a list of measured and predicted phases of these elements, in the same method. Most of those were relaxed by a learned potential and then loosely by DFT, which in a few left the potential's cell as it was.", "A label such as Te1 counts that element's sites, in the structure's order.", "The gap of an oxide of Zn, Cd, In or tetravalent Sn in r²SCAN is often half the real one."], "values": {"formation_energy_eV_per_atom": -1.447, "energy_above_hull_meV_per_atom": 0, "cohesive_energy_eV_per_atom": 4.07, "band_gap_eV": 1.93, "gap_is_direct": true, "least_direct_gap_eV": 1.93, "density_g_per_cm3": 6.67, "volume_Å3_per_atom": 12.57, "magnetic_order": "none", "formation_energy_with_spin_orbit_eV_per_atom": -1.436, "band_gap_with_spin_orbit_eV": 1.94, "least_direct_gap_with_spin_orbit_eV": 1.94, "dimensions_of_bonding": 3, "is_polar": false, "nearest_neighbours_Å": {"Te–O": 1.92, "Sn–O": 2.05, "Cd–O": 2.21}, "neighbours": {"Cd": "6 O (2 at 2.21, 2 at 2.29 and 2 at 2.38 Å) [CdO₆ octahedron, angles 69 to 101°]", "Sn": "6 O (2 at 2.05, 2 at 2.08 and 2 at 2.10 Å) [SnO₆ octahedron, angles 74 to 101°]", "Te1 and Te2": "6 O at 1.92 to 1.94 Å [TeO₆ octahedron, angles 81 to 95°]", "O1, O2 and O3": "1 Te at 1.92 to 1.94 Å, 1 Sn at 2.05 to 2.10 Å and 1 Cd at 2.21 to 2.38 Å"}, "shortest_distances_of_other_pairs_Å": {"Cd–Sn": 3.82}, "lowest_mixture_of_other_formulas": [{"formula": "CdTeO4", "space_group": "Pbcn", "share_of_atoms": 0.667, "formation_energy_eV_per_atom": -1.19, "structure_is_by_analogy": true}, {"formula": "SnO2", "space_group": "P4_2/mnm", "share_of_atoms": 0.333, "formation_energy_eV_per_atom": -1.869, "structure_is_from": "the Materials Project"}], "energy_above_that_mixture_meV_per_atom": -31}, "structure": {"cell": {"a": 8.905, "c": 4.942}, "sites": [["Cd", "3e", 0.3755, 0, 0], ["Sn", "3f", 0.7028, 0, 0.5], ["Te", "1a", 0, 0, 0], ["Te", "2d", "1/3", "2/3", 0.4946], ["O", "6g", 0.0974, 0.2036, 0.2252], ["O", "6g", 0.1293, 0.5989, 0.2798], ["O", "6g", 0.2273, 0.771, 0.7111]], "relaxed_in": "r²SCAN", "before_relaxation": {"source": "a guess, made by putting other elements into another crystal's structure, and relaxing or resizing it with learned potentials", "space_group": "P321", "cell": {"a": 8.924, "c": 4.938}, "sites": [["Cd", "3e", 0.3752, 0, 0], ["Sn", "3f", 0.7032, 0, 0.5], ["Te", "1a", 0, 0, 0], ["Te", "2d", "1/3", "2/3", 0.4926], ["O", "6g", 0.0968, 0.2043, 0.2263], ["O", "6g", 0.1282, 0.5991, 0.2774], ["O", "6g", 0.2273, 0.7719, 0.7098]]}}, "notes_on_the_results": {"notes": ["Through its 6 O, Cd shares an edge with 1 Te, and corners with 6 Sn and 4 Te. Through its 6 O, Sn shares edges with 2 Te, and corners with 6 Cd and 2 Te. Through its 6 O, Te1 shares edges with 3 Cd, and corners with 6 Sn. Through its 6 O, Te2 shares edges with 3 Sn, and corners with 6 Cd.", "The formation energy is relative to hcp Cd, grey Sn, trigonal Te and O₂ molecules.", "An estimate puts this formula's other structure higher. It rests on a stored DFT result in our DFT code's r²SCAN+rVV10, shifted by a fit to the scale of our DFT code's r²SCAN. Only the shift depends on a structure that a learned potential relaxed. The nearest is in space group P-31c, and is estimated to lie about 20 meV per atom higher.", "The relaxed crystal is itself among the listed phases, one built by analogy with a form of MnSnTeO₆.", "No moments survive from a start with parallel spins.", "The band gap is direct, at Γ."]}, "run_times": {"relaxation_and_ground_state": ["The learned potential PET-MAD, first guess at the structure, which DFT may not use (27 atoms): 9 s on 4 vCPUs (AMD EPYC).", "Our DFT code, r²SCAN single point, 2 runs (27 atoms, 36 k-points): 23 s and 40 s (spin-polarised) on 4 vCPUs (Intel Xeon).", "Our DFT code, r²SCAN single point (27 atoms, 144 k-points): 12 s on 16 vCPUs (Intel Xeon).", "Our DFT code, r²SCAN relaxation (27 atoms, 36 k-points, 5 steps): 19 s on 16 vCPUs (Intel Xeon).", "Our DFT code, r²SCAN single point with band energies (27 atoms, 36 k-points, bands at 54 k-points): 13 s on 16 vCPUs (AMD EPYC).", "Our DFT code, r²SCAN single point with band energies, 2 runs (27 atoms, 36 k-points): 25 s (bands at 3 k-points) and 39 s (bands at 6 k-points) on 4 vCPUs (Intel Xeon).", "Our DFT code, r²SCAN+SOC single point with band energies (27 atoms, 36 k-points, bands at 10 k-points): 61 s on 16 vCPUs (Intel Xeon).", "Together these used 37 vCPU-minutes."]}}